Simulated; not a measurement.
{"formula": "BaSn2S5", "space_group": "Pccn", "property": "relaxed structure and ground state", "method": {"name": "optB88-vdW", "program": "VASP 6.6.1", "in_general": "The crystal is relaxed with density functional theory in VASP, a plane-wave PAW code, using optB88-vdW, a nonlocal van der Waals functional, with spin. DFT starts from a learned potential's guess (PET-MAD or PET-OMat) where that lies near the starting structure, and from the starting structure too where the guess goes far. A few collinear magnetic orders are tried wherever a moment survives, and the relaxation keeps the starting symmetry unless such an order lowers it. All this is at 0 K, for perfectly ordered crystals, without zero-point energy, spin–orbit coupling or a Hubbard U. VASP gives the energies, forces and stresses, and our own optimiser moves the atoms and the cell, with the stress corrected for the finite cutoff."}, "structure": {"cell": {"a": 6.743, "b": 10.776, "c": 11.341}, "sites": [["Ba", "4c", 0.25, 0.25, 0.1983], ["Sn", "8e", 0.2463, 0.56, 0.4713], ["S", "4d", 0.25, 0.75, 0.3399], ["S", "8e", 0.0508, 0.5287, 0.6529], ["S", "8e", 0.0727, 0.1376, 0.4382]], "relaxed_in": "optB88-vdW", "starting_structure": "a measured one from the Crystallography Open Database", "before_relaxation": {"space_group": "Pccn", "cell": {"a": 6.674, "b": 10.607, "c": 11.394}, "sites": [["Ba", "4c", 0.25, 0.25, 0.198], ["Sn", "8e", 0.2465, 0.5596, 0.4728], ["S", "4d", 0.25, 0.75, 0.3455], ["S", "8e", 0.0501, 0.5292, 0.6492], ["S", "8e", 0.0702, 0.1349, 0.4349]]}}, "values": {"volume_Å3_per_atom": 25.75, "density_g_per_cm3": 4.31, "formation_energy_eV_per_atom": -0.954, "band_gap_eV": 1.36, "least_direct_gap_eV": 1.44, "magnetic_order": "none"}, "measured": ["Measured at an unlisted temperature: a = 6.674 Å, b = 10.607 Å and c = 11.394 Å (Luo et al., Inorganic Chemistry, 2012; COD 4331672). The relaxed volume is 2.2% larger. In the measured cell, the relaxed fractional coordinates put every atom within 0.07 Å of its measured place."], "notes_on_the_results": {"notes": ["Relaxed BaSn₂S₅: space group Pccn, 32 atoms in the primitive cell, 25.75 Å³ per atom, 4.31 g/cm³", "Neighbours: Ba has 10 S at 3.21 to 3.56 Å. Sn has 5 S at 2.47 to 2.63 Å [SnS₅ trigonal bipyramid]. S1 has 2 Sn at 2.53 Å (108° apart) and 2 Ba at 3.40 Å. S2 has 2 Sn at 2.47 and 2.63 Å (91° apart) and 2 Ba at 3.33 and 3.56 Å. S3 has 2 Sn at 2.48 and 2.57 Å (95° apart) and 2 Ba at 3.21 and 3.41 Å. The shortest Sn–Sn distance is 3.62 Å.", "Formation energy: −0.954 eV per atom, from bcc Ba (space group Im-3m), grey Sn (space group Fd-3m) and orthorhombic S₈ (space group Fddd).", "Magnetism: no moments survive from a start with parallel spins.", "Band gap (optB88-vdW): 1.36 eV, indirect, from a point near k = (0, 0, 0.39) to Γ. At their nearest, the two edges' k-points lie 0.22 Å⁻¹ apart. The least direct gap is 1.44 eV, at Γ. Here k is in the reciprocal axes of the conventional cell."]}, "run_times": {"this_calculation": ["The learned potential PET-MAD, first guess at the structure, which DFT may not use (32 atoms): 12 s on 4 vCPUs (AMD EPYC).", "VASP, optB88-vdW single point, 2 runs (32 atoms): 3.8 min (8 k-points, spin-polarised, light settings) and 4.3 min (24 k-points) on 32 vCPUs (AMD EPYC).", "The learned potential PET-OMat, finite-difference Hessian to precondition DFT's relaxation (32 atoms): 20 s on 4 vCPUs (AMD EPYC).", "VASP, optB88-vdW relaxation (32 atoms, 8 k-points, 4 steps): 9.7 min on 32 vCPUs (AMD EPYC).", "VASP, optB88-vdW single point with band energies (32 atoms, 12 k-points, bands at 69 k-points): 18 min on 32 vCPUs (AMD EPYC).", "Together these used 19 vCPU-hours."]}}